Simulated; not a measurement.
{"material": "amorphous Al₄₉Si₃₂Hf₁₉ oxynitride with 20% N", "family": "amorphous high-κ oxides", "design": {"base": "Al", "second": "Si", "second_percent": 32, "third": "Hf", "third_percent": 19, "fourth": null, "fourth_percent": 0, "nitrogen": 20}, "nominal_atomic_percent": {"Al": 18.88, "Hf": 7.32, "N": 12.29, "O": 49.18, "Si": 12.33}, "method": "The learned potential PET-MAD-S 1.6 cooled 6 melts of about 97 atoms (starting temperature 3700 to 4300 K) at 81 to 95 K/ps, with its pressure corrected to DFT's, to 45% of their starting temperature, and then to 300 K in a few ps. r²SCAN+rVV10 then relaxed each glass's atoms and volume at 0 K. Springs kept the hot anions from pairing. So fast a quench leaves more disorder than a real glass has, and the composition may really crystallise or unmix. VASP then calculated the cells in r²SCAN+rVV10 at one k-point, without spin. A cell counts as relaxed if no force is over 0.15 eV/Å. A learned potential proposes how the ions follow a strain or a field, and directions in which it slides are pinned. That can leave one cell's modulus a fifth too high. The moduli are Voigt's averages, an upper bound. Neighbours are counted within 1.32 times the cation's usual distance to its three nearest anions, and their means are over the cations. The mean bond length averages each kind of bond's median. The formation energy is from the elements' crystals and molecules, whose runs had their own cutoff and k-meshes, with no correction. The electrons' responses are plain r²SCAN's. The spectrum is of independent electrons on a finer mesh, with the empty bands raised by HSE06's shift. Tauc's line is fitted where α is 30,000 to 200,000 per cm, and no gap is given where it ends well below the cells' lowest transitions. The index is at 633 nm, from ε∞ in a finite field, with that spectrum's dispersion.", "check_against_measurements": {"summary": "Against measurements on dense films and bulk glasses of oxides and oxynitrides, this method's mean error, and its root-mean-square error in a change, were: density 1% low and 5% (45 cases); Young's modulus 18% low and 21% (29 cases); index 1% high and 3% (34 cases); dielectric constant κ 3% low and 37% (76 cases); Tauc gap 13% low and 23% (31 cases, and 1 with no value). Over amorphous materials of all sorts, they were 1% high and 2% for 50 bond lengths, and 1% high and 13% for 53 coordination numbers. No formation energy or thermal conductivity was compared.", "properties": {"density": {"bar": "met", "least_change_taken_as_resolved": "12%"}, "Young's modulus": {"bar": "missed, with an error in a change of 21% (23% among films), against a bar of 11% and 64% for predicting no change", "least_change_taken_as_resolved": "26%"}, "refractive index": {"bar": "missed, with an error in a change of 4.1% among films, against a bar of 3.5% and 19% for predicting no change", "least_change_taken_as_resolved": "7%"}, "dielectric constant κ": {"bar": "missed, with an error in a change of 37% (45% among films), against a bar of 15% and 90% for predicting no change", "least_change_taken_as_resolved": "57%"}, "Tauc gap": {"bar": "missed, with an error in a change of 23%, against a bar of 9% and 39% for predicting no change", "least_change_taken_as_resolved": "26%"}, "mean bond length": {"bar": "missed, with an error in a change of 2.7% among films, against a bar of 2% and 22% for predicting no change", "least_change_taken_as_resolved": "4%"}, "mean coordination number": {"bar": "missed, with an error in a change of 13% (15% among films), against a bar of 10% and 69% for predicting no change", "least_change_taken_as_resolved": "17%"}}}, "density_g_per_cm3": {"mean": 4.476, "standard_error": 0.065, "cells": 6}, "youngs_modulus_gpa": {"mean": 146.382, "standard_error": 6.641, "cells": 6}, "refractive_index": {"mean": 1.833, "standard_error": 0.011, "cells": 4}, "static_dielectric_constant": {"mean": 10.231, "standard_error": 0.53, "cells": 4}, "tauc_gap_ev": {"mean": 4.873, "standard_error": 0.173, "cells": 4}, "mean_coordination": {"mean": 4.556, "standard_error": 0.028, "cells": 6}, "mean_bond_length_angstrom": {"mean": 1.85, "standard_error": 0.006, "cells": 6}, "formation_energy_ev_per_atom": {"mean": -2.798, "standard_error": 0.009, "cells": 6}, "reuss_lower_bound_on_youngs_modulus_gpa": 132.274, "neighbours": {"Al": {"N": {"number": 0.909, "median_distance_angstrom": 1.881}, "O": {"number": 3.491, "median_distance_angstrom": 1.806}}, "Hf": {"N": {"number": 1.535, "median_distance_angstrom": 2.129}, "O": {"number": 4.302, "median_distance_angstrom": 2.121}}, "N": {"Al": {"number": 1.389, "median_distance_angstrom": 1.881}, "Hf": {"number": 0.917, "median_distance_angstrom": 2.129}, "Si": {"number": 1.153, "median_distance_angstrom": 1.707}}, "O": {"Al": {"number": 1.338, "median_distance_angstrom": 1.806}, "Hf": {"number": 0.645, "median_distance_angstrom": 2.121}, "Si": {"number": 0.721, "median_distance_angstrom": 1.642}}, "Si": {"N": {"number": 1.153, "median_distance_angstrom": 1.707}, "O": {"number": 2.875, "median_distance_angstrom": 1.642}}}, "spectrum": {"note": "Near and below the gap it includes the defect states that so fast a quench leaves.", "photon_energy_ev": [3.9, 4.4, 4.9, 5.4, 5.9, 6.4, 6.9, 7.4, 7.9], "epsilon_2": [0.0, 0.0, 0.022, 0.112, 0.425, 0.846, 1.285, 1.75, 2.172]}, "notes_on_the_results": {"remarks": ["HSE06's highest filled and lowest empty levels at Γ, which may be a defect's, lie 5.02, 4.73, 4.35, 4.66 eV apart in the cells. It puts the six levels on each side of the gap 1.02 eV further apart, on average, than r²SCAN does.", "Tauc's line is fitted to the cells' mean r²SCAN spectrum of independent electrons, raised by that much, where α is 30,000 to 200,000 cm⁻¹. α first reaches 10,000 cm⁻¹ at 5.20 eV and 100,000 cm⁻¹ at 6.20 eV.", "The cells' own indices are 1.824, 1.806, 1.849, 1.854, and those cells' mean density is 4.532 g/cm³."]}, "run_times": ["melt and quench on the learned potential PET-MAD-S 1.6 (with VASP's single points, to correct its pressure), 6 runs (96 to 101 atoms): 10,241 to 10,900 s each on 4 vCPUs (AMD EPYC).", "r²SCAN+rVV10 relaxation in VASP, 6 runs (96 to 101 atoms): 216 to 3,542 s each on 16 vCPUs (AMD EPYC, Intel Xeon).", "r²SCAN response to a field in VASP, 4 runs (96 to 101 atoms): 949 to 1,003 s each on 16 vCPUs (AMD EPYC).", "r²SCAN+rVV10 force constants in VASP, 4 runs (96 to 101 atoms): 590 to 704 s each on 16 vCPUs (AMD EPYC, Intel Xeon).", "r²SCAN+rVV10 elastic constants in VASP, 6 runs (96 to 101 atoms): 551 to 1,048 s each on 16 vCPUs (AMD EPYC, Intel Xeon).", "HSE06 levels in VASP, 4 runs (96 to 101 atoms): 135 to 229 s each on 16 vCPUs (AMD EPYC).", "r²SCAN optical spectrum in VASP, 4 runs (96 to 101 atoms): 292 to 670 s each on 16 vCPUs (AMD EPYC, Intel Xeon)."]}